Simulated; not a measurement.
{"formula": "HgGeSe", "space_group": "Pmn2_1", "property": "surface energy and band edges", "of": {"face": "(0 3 1)", "terminations": ["Hg, with Ge at 0.38 Å, Hg at 0.75 Å and Se at 1.86 Å beneath it as cut", "Ge, with Se at 1.21 Å beneath it as cut"]}, "method": {"name": "r²SCAN+rVV10 on a slab", "program": "dft"}, "notes": ["The cut isn't flat, but goes round some atoms.", "The slab's two sides differ, so its energy and stress are their means, and any pair of numbers is in the order of the terminations.", "The slab is bare and stoichiometric. A learned potential (PET-OMat) chose its cut.", "The values leave out spin–orbit coupling."], "caution": "Some of these results are doubtful; see the notes after them.", "structure": {"cell": {"a": 3.644, "b": 7.457, "c": 5.806}, "sites": [["Hg", "2a", 0, 0.0284, 0], ["Ge", "2a", 0, 0.6318, 0.353], ["Se", "2a", 0, 0.6026, 0.7954]], "relaxed_in": "r²SCAN+rVV10", "starting_structure": "a calculated one from the Alexandria database", "slab": {"atoms": 48, "thickness_A": 18.3, "surface_cell": {"a": 3.64, "b": 18.95, "gamma": 90.0}}}, "values": {"mean_surface_energy_J_per_m2": null, "ionisation_energy_eV": null, "electron_affinity_eV": null}, "ground_state": {"method": "r²SCAN+rVV10", "program": "dft", "energy_above_hull_meV_per_atom": 83, "magnetic_order": "none"}, "notes_on_the_results": {"notes": ["As cut, the slab seems to have an electric field inside, from a polar cut or from charge that passes between its sides, and it wasn't relaxed. Another termination of this face needn't have one. Such a field tilts a slab's levels, and makes its energy depend on its thickness. So its figures are unreliable, and none is given as a value.", "The cut breaks 4.3 Hg–Se (3.39 Å) and 1.4 Ge–Se (2.58 Å) bonds per nm², besides 8.7 Hg–Ge (3.24 Å), 2.9 Hg–Hg (3.45 Å) and 1.4 Ge–Se (3.25 Å) contacts, for the two new faces together.", "The remaining notes are on the crystal's structure and ground state.", "The crystal's relaxation moved far from the starting structure.", "Another structure of this formula, one from Alexandria in space group P2_1/m, lies 12 meV per atom below the crystal.", "In r²SCAN+rVV10, a gap as narrow as this crystal's is often half the real one, or less."], "on_the_method": {"known_error": "None applies, since it gives no value."}}, "run_times": {"this_property": ["The learned potential PET-OMat, first guess at the structure, which DFT may not use (6 atoms): 15 s on 4 vCPUs (AMD EPYC).", "The learned potential PET-OMat, screening and relaxations of candidate slabs, 5 runs (at most 128 atoms): from 44 s (1 face) to 4.3 min (12 faces) on 16 vCPUs (AMD EPYC), summing to 7.8 min.", "r²SCAN+rVV10 single point, 22 runs: from 10 s (18 atoms, 40 k-points, cell with vacuum) to 4.0 min (42 atoms, 60 k-points, cell with vacuum) on 16 vCPUs, summing to 28 min.", "r²SCAN+rVV10 single point, 10 runs: from 15 s (12 atoms, 15 k-points, cell with vacuum) to 49 s (18 atoms, 40 k-points, cell with vacuum) on 4 vCPUs (Intel Xeon), summing to 4.4 min.", "r²SCAN+rVV10 relaxation in a fixed cell, 4 runs (28 k-points, cell with vacuum): from 14 s (12 atoms, 7 steps) to 28 s (18 atoms, 4 steps) on 16 vCPUs, summing to 83 s.", "r²SCAN+rVV10 single point with band energies, 2 runs (18 atoms, 40 k-points, bands at 33 k-points, cell with vacuum): 17 to 40 s each on 16 vCPUs.", "r²SCAN+rVV10 single point with band energies, 2 runs (6 atoms, bands at 1 k-point): 12 s (108 k-points) and 13 s (128 k-points) on 4 vCPUs (Intel Xeon).", "HSE06 single point with band energies (6 atoms, 108 k-points, bands at 6 k-points): 49 s on 16 vCPUs (Intel Xeon).", "HSE06 single point, 2 runs (12 atoms, 15 k-points, cell with vacuum): 16 to 40 s each on 16 vCPUs.", "Together these used 11 vCPU-hours.", "These runs were for 10 cuts of its faces together."]}}